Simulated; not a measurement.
{"material": "amorphous In₈₁Zn₁₉ oxide", "family": "amorphous oxide semiconductors", "design": {"base": "In", "second": "Zn", "second_percent": 19, "third": null, "third_percent": 0, "fourth": null, "fourth_percent": 0}, "nominal_atomic_percent": {"In": 33.68, "O": 58.42, "Zn": 7.9}, "method": "One cell of this glass, which learned potentials quenched from the melt and DFT then relaxed. One cell's values scatter about the glass's. Springs kept the hot anions from pairing. So fast a quench leaves more disorder than a real glass has, and the composition may really crystallise or unmix. VASP then calculated the cells in r²SCAN+rVV10 at one k-point, without spin. A cell counts as relaxed if no force is over 0.15 eV/Å. A learned potential proposes how the ions follow a strain or a field, and directions in which it slides are pinned. That can leave one cell's modulus a fifth too high. The moduli are Voigt's averages, an upper bound. Neighbours are counted within 1.32 times the cation's usual distance to its three nearest anions, and their means are over the cations. The mean bond length averages each kind of bond's median. The formation energy is from the elements' crystals and molecules, whose runs had their own cutoff and k-meshes, with no correction. The electrons' responses are plain r²SCAN's. ε∞ is from our DFT code, by perturbation theory on a 3×3×3 mesh, with the cells as VASP had relaxed them. The ions' part of κ is VASP's, with Born charges from a finite field at one k-point. The spectrum is VASP's, of independent electrons on a 3×3×3 mesh, with the empty bands raised by HSE06's shift. Tauc's line is fitted where α is 30,000 to 200,000 per cm, and no gap is given where it ends well below the cells' lowest transitions. The index is at 633 nm, from our DFT code's ε∞, with that spectrum's dispersion.", "check_against_measurements": {"summary": "Against measurements on dense films and bulk glasses of oxides and oxynitrides, this method's mean error, and its root-mean-square error in a change, were: density 1% low and 5% (45 cases); Young's modulus 18% low and 21% (29 cases); index 1% high and 3% (34 cases); dielectric constant κ 3% low and 37% (76 cases); Tauc gap 13% low and 23% (31 cases, and 1 with no value). Over amorphous materials of all sorts, they were 1% high and 2% for 50 bond lengths, and 1% high and 13% for 53 coordination numbers. No formation energy or thermal conductivity was compared. Those cases had ε∞ from VASP's finite field at one k-point, so the index and κ with our DFT code's ε∞ haven't been compared with measurements.", "properties": {"density": {"bar": "met", "least_change_taken_as_resolved": "12%"}, "Young's modulus": {"bar": "missed, with an error in a change of 21% (23% among films), against a bar of 11% and 64% for predicting no change", "least_change_taken_as_resolved": "26%"}, "refractive index": {"bar": "missed, with an error in a change of 4.1% among films, against a bar of 3.5% and 19% for predicting no change", "least_change_taken_as_resolved": "7%"}, "dielectric constant κ": {"bar": "missed, with an error in a change of 37% (45% among films), against a bar of 15% and 90% for predicting no change", "least_change_taken_as_resolved": "57%"}, "mean bond length": {"bar": "missed, with an error in a change of 2.7% among films, against a bar of 2% and 22% for predicting no change", "least_change_taken_as_resolved": "4%"}, "mean coordination number": {"bar": "missed, with an error in a change of 13% (15% among films), against a bar of 10% and 69% for predicting no change", "least_change_taken_as_resolved": "17%"}}}, "atoms_in_the_cell": {"In": 34, "O": 59, "Zn": 8}, "density_g_per_cm3": 6.649, "youngs_modulus_gpa": 100.312, "mean_coordination": 5.286, "mean_bond_length_angstrom": 2.121, "formation_energy_ev_per_atom": -1.735, "static_dielectric_constant": 15.534, "refractive_index": 2.223, "bulk_modulus_gpa": 110.124, "shear_modulus_gpa": 37.202, "electronic_dielectric_constant": 4.557, "hse06_gap_between_levels_at_gamma_ev": 1.856, "failures": [], "structure_from_the_learned_potential": {"cubic_cell_side_angstrom": 11.058, "positions_angstrom": {"In": [[2.624, 0.659, 4.105], [8.137, 6.112, 2.113], [5.285, 5.637, 6.727], [3.575, 9.246, 5.992], [6.744, 0.583, 9.573], [1.782, 10.876, 0.483], [10.878, 6.598, 4.531], [10.646, 0.379, 8.549], [0.973, 6.039, 1.06], [5.634, 8.81, 7.977], [5.341, 3.703, 3.782], [5.159, 1.609, 6.271], [8.403, 7.29, 7.273], [2.462, 4.796, 9.543], [8.082, 10.997, 6.399], [8.187, 4.291, 5.4], [9.305, 5.395, 10.433], [6.212, 7.295, 4.26], [2.229, 3.84, 3.982], [7.058, 3.081, 0.489], [4.521, 5.994, 1.527], [3.09, 8.307, 10.292], [10.018, 3.686, 2.804], [6.746, 8.668, 0.461], [0.314, 9.465, 5.741], [0.322, 7.51, 8.391], [6.051, 5.773, 9.928], [2.666, 0.551, 7.992], [10.43, 0.842, 3.869], [0.002, 2.994, 6.245], [0.808, 2.746, 0.483], [4.069, 2.589, 1.012], [9.534, 0.273, 0.841], [6.557, 0.386, 3.08]], "O": [[5.024, 7.692, 5.909], [9.463, 6.968, 9.059], [5.368, 1.928, 10.536], [10.372, 7.401, 6.435], [0.983, 10.49, 3.77], [6.131, 3.774, 5.742], [4.724, 10.666, 7.174], [2.84, 6.036, 0.159], [2.538, 1.329, 1.778], [10.038, 6.656, 1.121], [4.155, 10.271, 4.122], [8.665, 0.013, 2.915], [5.021, 7.477, 11.049], [2.643, 2.999, 10.531], [6.748, 0.845, 5.102], [6.29, 5.447, 3.075], [0.239, 4.57, 10.574], [7.441, 7.999, 2.781], [7.709, 4.163, 9.7], [0.935, 7.779, 10.386], [0.064, 9.897, 1.222], [10.026, 0.068, 5.774], [8.708, 9.356, 0.626], [2.71, 9.122, 1.244], [4.441, 7.485, 3.014], [3.635, 2.292, 7.541], [8.657, 4.185, 1.301], [5.988, 2.294, 2.305], [8.643, 0.802, 8.263], [7.524, 6.603, 0.15], [1.073, 2.15, 4.554], [2.682, 10.508, 9.736], [9.277, 5.41, 3.83], [2.102, 10.723, 6.165], [0.907, 4.175, 2.227], [6.473, 6.79, 8.182], [3.924, 2.289, 4.563], [7.466, 9.107, 6.83], [9.434, 2.731, 4.572], [3.612, 5.319, 5.205], [1.948, 7.838, 5.575], [7.361, 6.202, 5.751], [1.476, 5.788, 8.089], [6.42, 9.669, 9.685], [6.401, 2.006, 8.006], [9.318, 3.849, 7.101], [0.823, 4.823, 5.299], [8.034, 1.336, 11.018], [10.358, 8.524, 3.925], [0.094, 0.939, 10.529], [10.533, 1.829, 1.939], [0.794, 1.838, 7.773], [0.114, 9.556, 7.915], [1.366, 6.927, 2.977], [3.659, 8.137, 8.279], [5.395, 4.442, 0.4], [3.695, 4.198, 2.508], [5.823, 10.178, 1.664], [4.518, 4.84, 8.618]], "Zn": [[2.179, 5.924, 6.392], [8.132, 2.888, 8.261], [4.802, 2.892, 8.943], [10.301, 8.385, 0.126], [8.99, 9.138, 2.748], [0.985, 8.881, 2.636], [4.217, 9.384, 2.386], [2.978, 6.959, 4.105]]}}, "structure_relaxed_by_dft": {"cubic_cell_side_angstrom": 11.028, "positions_angstrom": {"In": [[2.616, 0.653, 4.096], [8.12, 6.1, 2.109], [5.271, 5.622, 6.705], [3.56, 9.221, 6.006], [6.716, 0.578, 9.539], [1.764, 10.839, 0.496], [10.855, 6.577, 4.521], [10.609, 0.367, 8.519], [0.972, 6.027, 1.046], [5.631, 8.782, 7.95], [5.328, 3.7, 3.776], [5.137, 1.626, 6.26], [8.388, 7.267, 7.261], [2.459, 4.762, 9.511], [8.05, 10.984, 6.373], [8.165, 4.286, 5.391], [9.277, 5.381, 10.404], [6.206, 7.298, 4.247], [2.22, 3.821, 3.962], [7.041, 3.074, 0.489], [4.499, 5.976, 1.519], [3.083, 8.286, 10.251], [9.997, 3.674, 2.804], [6.716, 8.646, 0.471], [0.319, 9.442, 5.724], [0.337, 7.478, 8.357], [6.035, 5.758, 9.898], [2.661, 0.565, 7.991], [10.397, 0.83, 3.86], [0.0, 2.982, 6.235], [0.79, 2.738, 0.472], [4.059, 2.567, 1.018], [9.499, 0.272, 0.835], [6.524, 0.374, 3.075]], "O": [[5.009, 7.671, 5.889], [9.446, 6.983, 9.064], [5.347, 1.908, 10.514], [10.343, 7.358, 6.426], [0.98, 10.449, 3.758], [6.111, 3.768, 5.737], [4.724, 10.654, 7.172], [2.836, 6.009, 0.149], [2.542, 1.304, 1.803], [10.011, 6.646, 1.121], [4.153, 10.233, 4.124], [8.631, 0.011, 2.91], [4.995, 7.463, 11.005], [2.632, 2.966, 10.509], [6.716, 0.852, 5.084], [6.28, 5.441, 3.071], [0.234, 4.552, 10.527], [7.416, 8.001, 2.756], [7.685, 4.158, 9.668], [0.946, 7.75, 10.35], [0.045, 9.857, 1.221], [10.005, 0.078, 5.78], [8.672, 9.342, 0.587], [2.684, 9.08, 1.244], [4.44, 7.468, 2.997], [3.61, 2.315, 7.529], [8.643, 4.171, 1.294], [5.982, 2.291, 2.307], [8.611, 0.796, 8.244], [7.499, 6.59, 0.152], [1.06, 2.139, 4.544], [2.688, 10.478, 9.728], [9.256, 5.397, 3.821], [2.102, 10.714, 6.153], [0.909, 4.162, 2.211], [6.468, 6.773, 8.159], [3.906, 2.285, 4.551], [7.459, 9.086, 6.809], [9.388, 2.714, 4.567], [3.613, 5.302, 5.183], [1.937, 7.812, 5.561], [7.349, 6.195, 5.729], [1.465, 5.744, 8.064], [6.393, 9.636, 9.663], [6.381, 2.011, 7.98], [9.302, 3.859, 7.091], [0.821, 4.799, 5.28], [8.017, 1.342, 10.973], [10.319, 8.498, 3.933], [0.096, 0.931, 10.497], [10.506, 1.819, 1.933], [0.791, 1.836, 7.765], [0.147, 9.524, 7.896], [1.368, 6.893, 2.969], [3.636, 8.125, 8.226], [5.376, 4.427, 0.393], [3.685, 4.185, 2.495], [5.787, 10.165, 1.642], [4.501, 4.841, 8.592]], "Zn": [[2.176, 5.889, 6.373], [8.122, 2.873, 8.241], [4.793, 2.897, 8.933], [10.254, 8.355, 0.079], [8.996, 9.111, 2.715], [0.988, 8.841, 2.622], [4.19, 9.362, 2.377], [2.982, 6.947, 4.092]]}}, "run_times": ["melt and quench on the learned potential PET-MAD-S 1.6, 3 runs (101 atoms): 2,633 to 3,826 s each on 16 vCPUs (Intel Xeon).", "r²SCAN response to a field in our DFT code, 4 runs (101 atoms): 28 to 34 s each on one H100."]}